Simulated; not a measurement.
{"formula": "YZnGe", "space_group": "P6_3/mmc", "property": "relaxed structure and formation energy", "method": {"name": "r²SCAN", "program": "dft", "known_error": "On alloys and other crystals with few anions or none in our tests, it missed measured formation enthalpies by 0.05 eV per atom and volumes by 1.5% on average. Its competing phases and elements may have used any of our builds. Put on one zero, their energies agreed within 0.13 meV per atom in nine of ten, but about one magnetic run in fifty ended in another state."}, "notes": ["A learned potential took the relaxation's first steps, and DFT finished it. No distortion of lower symmetry was looked for, except any that an order of spins or orbitals brings, so the crystal may be unstable against one.", "The hull is built from a list of measured and predicted phases of these elements, in the same method. Most of those were relaxed by a learned potential and then loosely by DFT, which in a few left the potential's cell as it was.", "In our tests the cohesive energies of 22 transition metals missed by 0.4 eV per atom on average, and a compound carries its elements' errors in proportion.", "The states at the Fermi level are averaged over about 0.1 eV.", "A crystal with this formula and space group has been made, but this one began from another, predicted structure, and needn't have the same arrangement of atoms.", "The formation energy is relative to hcp Y (ferromagnetic in r²SCAN, unlike the real metal; the moments lower that metal by about 40 meV per Y atom), hcp Zn and diamond Ge."], "structure": {"cell": {"a": 4.14, "c": 8.163}, "sites": [["Y", "2a", 0, 0, 0], ["Zn", "2c", "1/3", "2/3", 0.25], ["Ge", "2d", "1/3", "2/3", 0.75]], "relaxed_in": "r²SCAN", "before_relaxation": {"source": "a calculated one from the Alexandria database", "space_group": "P6_3/mmc", "cell": {"a": 4.188, "c": 8.093}, "sites": [["Y", "2a", 0, 0, 0], ["Zn", "2c", "1/3", "2/3", 0.25], ["Ge", "2d", "1/3", "2/3", 0.75]]}}, "values": {"formation_energy_eV_per_atom": -0.741, "energy_above_hull_meV_per_atom": 35, "cohesive_energy_eV_per_atom": 3.9, "band_gap_eV": 0.0, "states_at_fermi_level_per_eV_per_atom": 0.44, "unenhanced_sommerfeld_coefficient_mJ_per_K2_per_mol_of_atoms": 1.04, "density_g_per_cm3": 6.22, "volume_Å3_per_atom": 20.2, "magnetic_order": "none", "dimensions_of_bonding": 3, "is_polar": false, "nearest_neighbours_Å": {"Zn–Ge": 2.39, "Y–Ge": 3.14}, "neighbours": {"Y": "6 Ge at 3.14 Å and 6 Zn at 3.14 Å", "Zn": "3 Ge at 2.39 Å and 6 Y at 3.14 Å", "Ge": "3 Zn at 2.39 Å and 6 Y at 3.14 Å"}, "lowest_mixture_of_other_formulas": [{"formula": "Y2Zn5Ge", "space_group": "Cmcm", "share_of_atoms": 0.356, "formation_energy_eV_per_atom": -0.537, "structure_is_from": "Alexandria"}, {"formula": "Y4Zn5Ge6", "space_group": "Cmc2_1", "share_of_atoms": 0.333, "formation_energy_eV_per_atom": -0.639, "structure_is_from": "the Materials Project"}, {"formula": "YGe", "space_group": "Cmcm", "share_of_atoms": 0.311, "formation_energy_eV_per_atom": -0.977, "structure_is_from": "the Materials Project"}], "energy_above_that_mixture_meV_per_atom": -33}, "notes_on_the_results": {"notes": ["The crystal lies 35 meV per atom above another structure of this formula, one from the Materials Project in space group P6_3/mmc too but with its atoms arranged differently. That structure has a formation energy of −0.776 eV per atom and 20.2 Å³ per atom, and is listed with 12 atoms in its primitive cell. On its own mesh of k-points, that structure's gap is zero in r²SCAN.", "No lower state came from starting with parallel or opposed spins."]}, "run_times": {"relaxation_and_ground_state": ["The learned potential PET-MAD, first guess at the structure, which DFT may not use (6 atoms): 12 s on 4 vCPUs (AMD EPYC).", "r²SCAN single point, 10 runs: from 3 s (6 atoms, 500 k-points, light settings) to 10 s (12 atoms, 243 k-points, spin-polarised, light settings) on 4 vCPUs (AMD EPYC), summing to 51 s.", "r²SCAN single point, 2 runs (12 atoms, 250 k-points, spin-polarised, light settings): 11 to 12 s each on 16 vCPUs (Intel Xeon).", "r²SCAN relaxation (6 atoms, 405 k-points, 6 steps): 6 s on 4 vCPUs (AMD EPYC).", "r²SCAN relaxation (6 atoms, 864 k-points, 4 steps): 4 s on 16 vCPUs (AMD EPYC).", "r²SCAN single point with band energies (6 atoms, 500 k-points, bands at 158 k-points): 6 s on 4 vCPUs (AMD EPYC).", "Together these used 12 vCPU-minutes."]}}